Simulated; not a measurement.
{"material": "VPd₃ on AlSb(110)", "family": "metallic compounds on III–V and II–VI semiconductors", "design": {"semiconductor": "AlSb", "face": "(110)", "contact": "VPd3"}, "name": "VPd₃ on AlSb(110)", "semiconductor": "AlSb", "semiconductor_face": "(110)", "contact": "VPd3", "contact_structure": "relaxed from COD 2311010", "contact_space_group": "I4/mmm", "spin": "none, so any magnetic order is left out", "terminating_element": null, "segregated_element": null, "method": "Periodic cells of alternating semiconductor and contact, each with two interfaces and its own orientation of the contact, which takes the strain. The learned potential PET-MAD chose each cell's endings and arrangement. Our DFT code then relaxed all but the semiconductor's middle in r²SCAN (PAW, 480 eV). A barrier joins r²SCAN's Fermi level to the bulk's HSE06 band edges through the electrostatic potential in that middle, with spin–orbit coupling in the valence edge. It and the interface energy are means of the cell's two interfaces. The interface energy is against the bulk semiconductor and the strained contact, whose strain energy is the learned potential's, at the chemical potentials given, which are in the middle of any range that is left free, and against the pure element for any added atoms. That with no reservoir has each cell at the potentials that favour it least, of those that the two crystals allow. A relaxation has settled once its forces are under 0.12 eV/Å and the next step promises under 0.03 eV, or once they are under 0.35 eV/Å and two steps have gained under 0.03 eV.", "check_against_measurements": {"summary": "This method failed its comparison with measurements on such contacts. Against 47 published barriers of cleanly laid contacts on III–V crystals, nearly all pure metals and two on an antimony-covered face, it was 0.30 eV off (root mean square), and 0.19 eV too low on average. The difference between two contacts on one crystal was 0.22 eV off, which is worse than the 0.17 eV of predicting none, though the difference between two semiconductors under one metal did beat that. These compounds, the ordered alloys and interface energies are unchecked. So these values are this method's, and aren't known to be a real contact's.", "properties": {}}, "notes": ["every interface is clean and at 0 K; the search lets the outer 3 to 4 Å of each crystal mix, which for a reactive metal can take up most or all of the contact, as that may be only 11 Å thick", "the search is short and can miss the lowest arrangement, and the barriers have no image lowering or band bending", "the k-mesh is shifted to leave out the zone's centre, so states at a band's very edge aren't sampled; a negative barrier means that the Fermi level lies in the band, and its size is rough", "VASP supplied the band edges' small steps from the k-mesh to the true extrema, and the spin–orbit shift"], "caution": "Some of these results are doubtful; see the notes after them.", "electron_barrier_eV": 0.95, "hole_barrier_eV": 0.62, "hse06_band_gap_eV": 1.57, "interface_energy_J_per_m2": -0.62, "interface_energy_with_no_reservoir_J_per_m2": -0.34, "values_are": "means over the cells", "cells_without_a_result": 0, "barrier_standard_error_eV": 0.1, "barrier_standard_error_is": "from the 0.14 eV by which such a contact's cells usually scatter", "chemical_potentials_against_the_elements_eV": {"Al": -0.27, "Sb": -0.27, "V": -0.49, "Pd": -0.16}, "cells": [{"contact_face": "(110)", "contact_strains_percent": [-1.4, -2.3], "area_angstrom2": 81.0, "formula": "Al42Pd63Sb40V16", "electron_barrier_eV": 0.97, "hole_barrier_eV": 0.6, "interface_energy_J_per_m2": -0.52, "rough_electron_barriers_at_the_semiconductors_upper_and_lower_faces_from_the_field_in_its_middle_eV": [0.86, 1.07], "k_mesh": [4, 4, 1], "largest_force_eV_per_angstrom": 0.08, "relaxation_settled": true, "thickest_mixed_layer_angstrom": 4.6, "contact_atoms": 79, "contact_atoms_over_3.6_angstrom_from_the_semiconductors": 29, "structure_from_the_learned_potential": {"lattice_angstrom": [[4.37, 6.18, 0.0], [-8.74, 6.18, 0.0], [3.398, 1.91, 41.477]], "species": ["V", "V", "V", "V", "Pd", "Pd", "Pd", "Pd", "Al", "Al", "Al", "Pd", "Pd", "Pd", "Sb", "Pd", "Pd", "Pd", "Al", "Pd", "Pd", "Al", "Pd", "Al", "Sb", "Pd", "Sb", "Pd", "Sb", "Pd", "Sb", "Pd", "Sb", "Sb", "Sb", "Al", "Al", "Al", "Al", "Sb", "Al", "Al", "Sb", "Sb", "Al", "Al", "Al", "Sb", "Sb", "Sb", "Al", "Al", "Al", "Sb", "Sb", "Sb", "Al", "Al", "Al", "Sb", "Sb", "Sb", "Al", "Al", "Al", "Sb", "Sb", "Sb", "Al", "Al", "Al", "Sb", "Sb", "Sb", "Al", "Al", "Al", "Sb", "Sb", "Sb", "Sb", "Sb", "Al", "Al", "Al", "Sb", "Al", "Al", "Sb", "Sb", "Sb", "Al", "Pd", "Sb", "Pd", "Pd", "Sb", "Sb", "Pd", "Al", "Pd", "Al", "Pd", "Al", "Pd", "Pd", "Pd", "Pd", "Sb", "Pd", "Al", "Al", "Al", "Sb", "Pd", "Pd", "Pd", "V", "V", "V", "V", "Pd", "Pd", "Pd", "Pd", "Pd", "Pd", "Pd", "Pd", "V", "V", "V", "V", "Pd", "Pd", "Pd", "Pd", "Pd", "Pd", "Pd", "Pd", "Pd", "Pd", "Pd", "Pd", "V", "V", "V", "V", "Pd", "Pd", "Pd", "Pd", "Pd", "Pd", "Pd", "Pd", "Pd", "Pd", "Pd", "Pd"], "cartesian_positions_angstrom": [[-2.739, 4.516, -17.185], [1.905, 5.882, -17.138], [-7.038, 7.479, -17.148], [-2.458, 9.053, -17.124], [-0.519, 3.004, -16.964], [-4.643, 10.593, -16.795], [-0.315, 7.549, -16.789], [-4.909, 5.951, -16.676], [-0.477, 5.214, -15.823], [-4.709, 8.313, -15.675], [-2.608, 2.142, -15.656], [-0.435, 0.725, -15.618], [-2.604, 6.828, -15.547], [1.759, 3.47, -15.5], [-1.704, 10.48, -14.911], [-3.375, 4.342, -14.686], [-6.567, 6.951, -14.576], [1.368, 6.086, -14.424], [-5.08, 11.013, -14.351], [-0.546, 8.129, -14.041], [-0.933, 3.319, -14.028], [-1.567, 5.898, -13.402], [-4.879, 8.835, -13.225], [-0.0, 1.104, -13.196], [1.365, 3.717, -12.839], [-3.201, 11.124, -12.663], [1.565, 8.063, -12.418], [-3.984, 6.222, -12.402], [-2.465, 8.412, -12.257], [2.878, 5.79, -11.968], [-6.322, 7.165, -11.62], [-2.146, 4.3, -11.637], [-4.345, 4.829, -10.024], [0.041, 4.736, -9.938], [-4.43, 10.855, -9.939], [-2.144, 9.428, -9.802], [-6.594, 9.218, -9.729], [-2.152, 3.257, -9.449], [-4.36, 12.321, -7.676], [-2.174, 7.772, -7.688], [-4.333, 6.185, -7.684], [-0.061, 6.14, -7.672], [-6.552, 7.672, -7.576], [2.162, 7.626, -7.578], [-2.185, 9.27, -5.463], [-6.555, 9.27, -5.463], [-2.185, 3.09, -5.463], [-4.37, 4.635, -5.463], [-4.37, 10.816, -5.463], [0.0, 4.635, -5.463], [-4.37, 6.18, -3.278], [-4.37, 12.361, -3.278], [0.0, 6.18, -3.278], [-2.185, 7.725, -3.278], [-6.555, 7.725, -3.278], [2.185, 7.725, -3.278], [-2.185, 9.27, -1.092], [-6.555, 9.27, -1.092], [-2.185, 3.09, -1.092], [-4.37, 4.635, -1.092], [-4.37, 10.816, -1.092], [0.0, 4.635, -1.092], [-4.37, 6.18, 1.092], [-8.74, 6.18, 1.092], [0.0, 6.18, 1.092], [-2.185, 7.725, 1.092], [-6.555, 7.725, 1.092], [2.185, 7.725, 1.092], [-2.185, 9.27, 3.278], [-6.555, 9.27, 3.278], [-2.185, 3.09, 3.278], [-4.37, 4.635, 3.278], [-4.37, 10.816, 3.278], [0.0, 4.635, 3.278], [-4.37, 6.18, 5.463], [-8.74, 6.18, 5.463], [0.0, 6.18, 5.463], [-2.185, 7.725, 5.463], [-6.555, 7.725, 5.463], [2.185, 7.725, 5.463], [0.023, 4.57, 7.585], [-4.416, 4.564, 7.568], [-2.195, 3.099, 7.612], [-2.249, 9.24, 7.682], [-6.492, 9.289, 7.629], [-4.356, 10.887, 7.73], [-4.468, 6.083, 9.719], [-0.032, 6.157, 9.678], [-2.234, 7.626, 9.874], [-6.481, 7.857, 9.883], [-2.306, 1.633, 9.881], [-4.317, 12.208, 10.08], [0.021, 2.076, 11.188], [-4.9, 4.283, 11.67], [-2.438, 3.313, 12.064], [-4.426, 7.718, 11.722], [-0.006, 4.663, 11.923], [-4.011, 10.336, 12.2], [2.869, 6.192, 12.196], [-2.92, 5.868, 12.677], [-1.725, 8.25, 12.504], [0.595, 7.366, 12.539], [2.2, 3.316, 12.534], [-7.54, 7.334, 13.15], [-5.497, 6.028, 13.706], [-0.921, 5.894, 14.131], [-3.26, 7.365, 14.67], [-3.761, 11.597, 14.561], [2.834, 7.27, 14.641], [0.373, 8.639, 14.658], [-1.851, 9.902, 14.556], [-5.496, 8.662, 14.72], [0.885, 4.136, 14.752], [-3.472, 4.908, 15.749], [0.876, 1.802, 15.689], [0.864, 6.292, 16.136], [-3.621, 9.476, 16.24], [-1.402, 3.312, 16.269], [-5.773, 6.324, 16.269], [3.014, 4.787, 16.407], [-1.367, 7.789, 16.36], [-1.346, 10.214, 17.478], [-3.524, 11.854, 17.487], [-5.812, 8.593, 17.508], [-3.583, 7.084, 17.552], [0.783, 3.955, 17.511], [0.818, 8.674, 17.527], [3.051, 7.176, 17.531], [-1.366, 5.567, 17.554], [0.819, 1.712, 18.977], [-3.557, 9.454, 18.889], [-3.554, 4.792, 19.013], [0.827, 6.343, 18.892], [2.997, 4.799, 18.912], [-5.74, 6.319, 18.982], [-1.374, 7.904, 18.922], [-1.382, 3.26, 18.966], [-5.727, 8.676, 20.318], [-1.385, 10.185, 20.34], [-1.361, 5.593, 20.336], [2.992, 7.106, 20.32], [0.821, 4.037, 20.327], [-3.57, 11.729, 20.329], [-3.545, 7.136, 20.33], [0.801, 8.645, 20.337], [-1.379, 3.273, 21.736], [2.998, 4.809, 21.795], [-5.747, 6.336, 21.712], [-1.373, 7.892, 21.795], [0.825, 6.339, 21.711], [0.819, 1.697, 21.68], [-3.546, 9.439, 21.732], [-3.571, 4.797, 21.699], [0.78, 3.989, 23.126], [-3.539, 11.741, 23.167], [-3.558, 7.107, 23.115], [0.799, 8.667, 23.146], [-1.375, 5.583, 23.131], [3.02, 7.182, 23.101], [-5.748, 8.644, 23.105], [-1.364, 10.196, 23.191]]}, "structure_relaxed_in_r2scan": {"lattice_angstrom": [[4.37, 6.18, 0.0], [-8.74, 6.18, 0.0], [3.425, 1.908, 41.478]], "species": ["V", "V", "V", "V", "Pd", "Pd", "Pd", "Pd", "Al", "Al", "Al", "Pd", "Pd", "Pd", "Sb", "Pd", "Pd", "Pd", "Al", "Pd", "Pd", "Al", "Pd", "Al", "Sb", "Pd", "Sb", "Pd", "Sb", "Pd", "Sb", "Pd", "Sb", "Sb", "Sb", "Al", "Al", "Al", "Al", "Sb", "Al", "Al", "Sb", "Sb", "Al", "Al", "Al", "Sb", "Sb", "Sb", "Al", "Al", "Al", "Sb", "Sb", "Sb", "Al", "Al", "Al", "Sb", "Sb", "Sb", "Al", "Al", "Al", "Sb", "Sb", "Sb", "Al", "Al", "Al", "Sb", "Sb", "Sb", "Al", "Al", "Al", "Sb", "Sb", "Sb", "Sb", "Sb", "Al", "Al", "Al", "Sb", "Al", "Al", "Sb", "Sb", "Sb", "Al", "Pd", "Sb", "Pd", "Pd", "Sb", "Sb", "Pd", "Al", "Pd", "Al", "Pd", "Al", "Pd", "Pd", "Pd", "Pd", "Sb", "Pd", "Al", "Al", "Al", "Sb", "Pd", "Pd", "Pd", "V", "V", "V", "V", "Pd", "Pd", "Pd", "Pd", "Pd", "Pd", "Pd", "Pd", "V", "V", "V", "V", "Pd", "Pd", "Pd", "Pd", "Pd", "Pd", "Pd", "Pd", "Pd", "Pd", "Pd", "Pd", "V", "V", "V", "V", "Pd", "Pd", "Pd", "Pd", "Pd", "Pd", "Pd", "Pd", "Pd", "Pd", "Pd", "Pd"], "cartesian_positions_angstrom": [[-2.79, 4.516, -17.163], [1.862, 5.908, -17.157], [-7.069, 7.473, -17.121], [-2.492, 9.082, -17.121], [-0.537, 3.0, -16.992], [-4.696, 10.584, -16.842], [-0.356, 7.568, -16.812], [-4.938, 5.942, -16.655], [-0.494, 5.234, -15.835], [-4.735, 8.304, -15.704], [-2.63, 2.139, -15.676], [-0.464, 0.708, -15.648], [-2.633, 6.85, -15.562], [1.754, 3.481, -15.536], [-1.71, 10.462, -14.904], [-3.377, 4.343, -14.654], [-6.626, 6.975, -14.552], [1.401, 6.071, -14.444], [-5.054, 10.979, -14.392], [-0.487, 8.108, -14.034], [-0.937, 3.316, -14.08], [-1.602, 5.926, -13.432], [-4.842, 8.793, -13.256], [-0.065, 1.087, -13.244], [1.386, 3.71, -12.89], [-3.216, 11.128, -12.681], [1.579, 8.042, -12.373], [-3.943, 6.254, -12.294], [-2.427, 8.453, -12.261], [2.876, 5.782, -11.915], [-6.304, 7.168, -11.627], [-2.126, 4.309, -11.67], [-4.295, 4.831, -9.982], [0.059, 4.729, -9.958], [-4.436, 10.838, -9.917], [-2.124, 9.458, -9.802], [-6.601, 9.192, -9.729], [-2.123, 3.182, -9.522], [-4.36, 12.319, -7.676], [-2.148, 7.782, -7.685], [-4.311, 6.202, -7.667], [-0.046, 6.126, -7.683], [-6.546, 7.664, -7.565], [2.167, 7.629, -7.576], [-2.185, 9.27, -5.463], [-6.555, 9.27, -5.463], [-2.185, 3.09, -5.463], [-4.37, 4.635, -5.463], [-4.37, 10.816, -5.463], [0.0, 4.635, -5.463], [-4.37, 6.18, -3.278], [-4.37, 12.361, -3.278], [0.0, 6.18, -3.278], [-2.185, 7.725, -3.278], [-6.555, 7.725, -3.278], [2.185, 7.725, -3.278], [-2.185, 9.27, -1.092], [-6.555, 9.27, -1.092], [-2.185, 3.09, -1.092], [-4.37, 4.635, -1.092], [-4.37, 10.816, -1.092], [0.0, 4.635, -1.092], [-4.37, 6.18, 1.092], [-8.74, 6.18, 1.092], [0.0, 6.18, 1.092], [-2.185, 7.725, 1.092], [-6.555, 7.725, 1.092], [2.185, 7.725, 1.092], [-2.185, 9.27, 3.278], [-6.555, 9.27, 3.278], [-2.185, 3.09, 3.278], [-4.37, 4.635, 3.278], [-4.37, 10.816, 3.278], [0.0, 4.635, 3.278], [-4.37, 6.18, 5.463], [-8.74, 6.18, 5.463], [0.0, 6.18, 5.463], [-2.185, 7.725, 5.463], [-6.555, 7.725, 5.463], [2.185, 7.725, 5.463], [0.032, 4.571, 7.577], [-4.4, 4.57, 7.557], [-2.184, 3.102, 7.629], [-2.241, 9.24, 7.698], [-6.488, 9.287, 7.643], [-4.354, 10.884, 7.726], [-4.445, 6.057, 9.722], [-0.047, 6.128, 9.693], [-2.23, 7.611, 9.871], [-6.462, 7.824, 9.882], [-2.28, 1.57, 9.86], [-4.323, 12.174, 10.099], [0.043, 2.029, 11.203], [-4.852, 4.267, 11.646], [-2.405, 3.272, 12.008], [-4.44, 7.695, 11.75], [-0.006, 4.648, 11.941], [-3.988, 10.353, 12.193], [2.846, 6.141, 12.243], [-2.927, 5.853, 12.719], [-1.684, 8.231, 12.532], [0.61, 7.35, 12.58], [2.21, 3.317, 12.536], [-7.487, 7.324, 13.177], [-5.476, 5.982, 13.725], [-0.929, 5.878, 14.156], [-3.273, 7.374, 14.654], [-3.748, 11.616, 14.602], [2.819, 7.261, 14.702], [0.377, 8.693, 14.635], [-1.894, 9.883, 14.558], [-5.491, 8.67, 14.723], [0.893, 4.137, 14.757], [-3.492, 4.932, 15.825], [0.859, 1.808, 15.697], [0.822, 6.312, 16.157], [-3.631, 9.476, 16.269], [-1.394, 3.353, 16.206], [-5.814, 6.339, 16.263], [3.003, 4.784, 16.368], [-1.381, 7.77, 16.33], [-1.342, 10.229, 17.484], [-3.531, 11.86, 17.484], [-5.831, 8.59, 17.491], [-3.587, 7.096, 17.57], [0.76, 3.955, 17.496], [0.811, 8.688, 17.525], [3.045, 7.189, 17.506], [-1.384, 5.569, 17.585], [0.807, 1.727, 18.984], [-3.558, 9.452, 18.908], [-3.566, 4.796, 19.069], [0.813, 6.36, 18.908], [2.99, 4.808, 18.89], [-5.751, 6.327, 18.985], [-1.388, 7.916, 18.94], [-1.391, 3.262, 18.966], [-5.73, 8.69, 20.305], [-1.39, 10.191, 20.346], [-1.366, 5.597, 20.344], [2.988, 7.107, 20.303], [0.817, 4.043, 20.308], [-3.582, 11.731, 20.313], [-3.555, 7.138, 20.342], [0.795, 8.65, 20.333], [-1.389, 3.275, 21.71], [2.991, 4.826, 21.77], [-5.741, 6.332, 21.697], [-1.378, 7.893, 21.773], [0.831, 6.338, 21.7], [0.816, 1.698, 21.659], [-3.559, 9.448, 21.715], [-3.576, 4.799, 21.698], [0.777, 4.002, 23.099], [-3.543, 11.753, 23.137], [-3.564, 7.126, 23.125], [0.799, 8.673, 23.133], [-1.385, 5.59, 23.126], [3.01, 7.182, 23.087], [-5.754, 8.656, 23.077], [-1.38, 10.179, 23.176]]}}, {"contact_face": "(103)", "contact_strains_percent": [5.8, -4.2], "area_angstrom2": 54.0, "formula": "Al27Pd38Sb25V10", "electron_barrier_eV": 0.93, "hole_barrier_eV": 0.64, "interface_energy_J_per_m2": -0.73, "rough_electron_barriers_at_the_semiconductors_upper_and_lower_faces_from_the_field_in_its_middle_eV": [0.85, 1.0], "k_mesh": [4, 4, 1], "largest_force_eV_per_angstrom": 0.035, "relaxation_settled": true, "thickest_mixed_layer_angstrom": 4.1, "contact_atoms": 48, "contact_atoms_over_3.6_angstrom_from_the_semiconductors": 18, "structure_from_the_learned_potential": {"lattice_angstrom": [[4.37, 6.18, 0.0], [-4.37, 6.18, 0.0], [1.667, -0.495, 39.163]], "species": ["Pd", "Pd", "V", "Pd", "Pd", "Pd", "V", "Sb", "Al", "Pd", "Pd", "Sb", "Pd", "Al", "Al", "Al", "Pd", "Pd", "Pd", "Pd", "Pd", "Sb", "Al", "Sb", "Al", "Sb", "Sb", "Al", "Sb", "Al", "Al", "Al", "Sb", "Sb", "Al", "Al", "Sb", "Sb", "Al", "Al", "Sb", "Sb", "Al", "Al", "Sb", "Sb", "Al", "Al", "Sb", "Sb", "Al", "Al", "Sb", "Sb", "Sb", "Al", "Al", "Sb", "Al", "Sb", "Sb", "Al", "Pd", "Pd", "Sb", "Sb", "Al", "Al", "Pd", "Pd", "Pd", "Al", "Pd", "Pd", "V", "V", "Pd", "Pd", "Pd", "Pd", "Pd", "Pd", "V", "V", "Pd", "Pd", "Pd", "Pd", "Pd", "Pd", "V", "V", "Pd", "Pd", "Pd", "Pd", "Pd", "Pd", "V", "V"], "cartesian_positions_angstrom": [[-3.25, 6.84, -17.029], [-1.084, 3.861, -17.053], [-1.085, 8.759, -16.531], [1.191, 5.396, -16.191], [0.857, 10.452, -16.047], [3.016, 7.388, -15.849], [-0.973, 6.502, -15.696], [0.794, 2.813, -15.418], [0.859, 8.281, -14.737], [3.189, 5.028, -14.269], [-1.274, 3.632, -14.043], [-2.864, 5.736, -13.904], [-1.586, 8.327, -13.794], [0.671, 5.306, -13.528], [3.072, 7.399, -13.24], [-0.357, 9.94, -12.308], [0.724, 7.609, -12.297], [0.374, 2.928, -11.758], [-4.111, 6.257, -11.646], [2.087, 5.326, -11.433], [-2.374, 3.851, -11.383], [-1.81, 7.43, -11.253], [2.735, 7.797, -10.539], [-0.234, 5.007, -10.112], [2.008, 3.339, -9.679], [0.069, 10.716, -9.588], [2.187, 7.763, -7.796], [0.003, 6.206, -7.656], [-2.216, 7.769, -7.613], [-0.027, 0.079, -7.529], [-2.185, 9.27, -5.463], [-2.185, 3.09, -5.463], [0.0, 10.816, -5.463], [0.0, 4.635, -5.463], [0.0, 0.0, -3.278], [0.0, 6.18, -3.278], [-2.185, 7.725, -3.278], [2.185, 7.725, -3.278], [-2.185, 9.27, -1.092], [-2.185, 3.09, -1.092], [0.0, 10.816, -1.092], [0.0, 4.635, -1.092], [0.0, 0.0, 1.092], [0.0, 6.18, 1.092], [-2.185, 7.725, 1.092], [2.185, 7.725, 1.092], [2.185, 3.09, 3.278], [-2.185, 3.09, 3.278], [0.0, 10.816, 3.278], [0.0, 4.635, 3.278], [0.0, 0.0, 5.463], [0.0, 6.18, 5.463], [-2.185, 7.725, 5.463], [2.185, 7.725, 5.463], [-0.0, 4.585, 7.598], [2.154, 9.282, 7.622], [-2.173, 9.265, 7.654], [-0.014, 10.826, 7.676], [0.029, 6.254, 9.632], [2.255, 7.793, 9.841], [-2.221, 7.749, 9.877], [-0.008, 12.307, 9.9], [0.033, 7.738, 11.756], [-2.273, 3.331, 11.858], [-0.144, 4.862, 12.013], [-0.15, 10.87, 12.23], [-2.225, 8.469, 12.564], [2.203, 7.269, 13.16], [-2.15, 5.892, 13.509], [-0.089, 2.602, 13.548], [1.87, 4.553, 13.682], [-0.306, 7.53, 14.261], [4.049, 6.205, 14.457], [1.773, 9.351, 14.606], [-0.46, 4.744, 15.199], [-2.746, 7.945, 15.28], [1.59, 6.59, 15.605], [-0.619, 9.752, 15.646], [-2.855, 5.372, 16.17], [-0.715, 2.171, 16.197], [1.411, 4.028, 16.688], [-0.766, 7.112, 16.73], [3.529, 5.78, 17.338], [1.315, 8.927, 17.247], [-3.094, 7.587, 17.879], [-0.916, 4.48, 17.812], [-1.003, 9.365, 18.344], [1.198, 6.285, 18.319], [-3.308, 4.972, 18.863], [-1.131, 1.87, 18.874], [0.96, 3.637, 19.394], [-1.217, 6.722, 19.49], [3.11, 5.396, 20.027], [0.936, 8.535, 20.018], [-3.57, 7.215, 20.569], [-1.351, 4.146, 20.49], [-1.443, 8.973, 20.995], [0.75, 5.91, 20.976], [2.727, 7.597, 21.677], [0.681, 10.776, 21.533]]}, "structure_relaxed_in_r2scan": {"lattice_angstrom": [[4.37, 6.18, 0.0], [-4.37, 6.18, 0.0], [1.699, -0.465, 39.148]], "species": ["Pd", "Pd", "V", "Pd", "Pd", "Pd", "V", "Sb", "Al", "Pd", "Pd", "Sb", "Pd", "Al", "Al", "Al", "Pd", "Pd", "Pd", "Pd", "Pd", "Sb", "Al", "Sb", "Al", "Sb", "Sb", "Al", "Sb", "Al", "Al", "Al", "Sb", "Sb", "Al", "Al", "Sb", "Sb", "Al", "Al", "Sb", "Sb", "Al", "Al", "Sb", "Sb", "Al", "Al", "Sb", "Sb", "Al", "Al", "Sb", "Sb", "Sb", "Al", "Al", "Sb", "Al", "Sb", "Sb", "Al", "Pd", "Pd", "Sb", "Sb", "Al", "Al", "Pd", "Pd", "Pd", "Al", "Pd", "Pd", "V", "V", "Pd", "Pd", "Pd", "Pd", "Pd", "Pd", "V", "V", "Pd", "Pd", "Pd", "Pd", "Pd", "Pd", "V", "V", "Pd", "Pd", "Pd", "Pd", "Pd", "Pd", "V", "V"], "cartesian_positions_angstrom": [[-3.302, 6.789, -17.032], [-1.081, 3.88, -17.056], [-1.074, 8.688, -16.543], [1.203, 5.439, -16.215], [0.847, 10.412, -16.028], [3.009, 7.46, -15.828], [-1.036, 6.473, -15.691], [0.804, 2.835, -15.487], [0.83, 8.222, -14.734], [3.19, 5.101, -14.297], [-1.254, 3.638, -14.057], [-2.865, 5.708, -13.898], [-1.635, 8.384, -13.792], [0.693, 5.297, -13.566], [3.026, 7.426, -13.2], [-0.333, 9.97, -12.358], [0.685, 7.606, -12.287], [0.372, 2.901, -11.783], [-4.13, 6.266, -11.621], [2.072, 5.3, -11.493], [-2.363, 3.842, -11.395], [-1.848, 7.477, -11.248], [2.722, 7.792, -10.526], [-0.181, 4.934, -10.053], [1.982, 3.341, -9.632], [0.088, 10.649, -9.594], [2.221, 7.721, -7.761], [0.023, 6.204, -7.656], [-2.188, 7.77, -7.598], [0.022, 0.054, -7.561], [-2.185, 9.27, -5.463], [-2.185, 3.09, -5.463], [0.0, 10.816, -5.463], [0.0, 4.635, -5.463], [0.0, 0.0, -3.278], [0.0, 6.18, -3.278], [-2.185, 7.725, -3.278], [2.185, 7.725, -3.278], [-2.185, 9.27, -1.092], [-2.185, 3.09, -1.092], [0.0, 10.816, -1.092], [0.0, 4.635, -1.092], [0.0, 0.0, 1.092], [0.0, 6.18, 1.092], [-2.185, 7.725, 1.092], [2.185, 7.725, 1.092], [2.185, 3.09, 3.278], [-2.185, 3.09, 3.278], [0.0, 10.816, 3.278], [0.0, 4.635, 3.278], [0.0, 0.0, 5.463], [0.0, 6.18, 5.463], [-2.185, 7.725, 5.463], [2.185, 7.725, 5.463], [-0.007, 4.569, 7.58], [2.148, 9.269, 7.636], [-2.16, 9.261, 7.66], [-0.004, 10.837, 7.68], [-0.01, 6.188, 9.647], [2.227, 7.702, 9.806], [-2.219, 7.75, 9.88], [0.013, 12.286, 9.935], [0.023, 7.633, 11.794], [-2.327, 3.269, 11.786], [-0.205, 4.842, 12.049], [-0.145, 10.889, 12.262], [-2.191, 8.515, 12.58], [2.212, 7.28, 13.187], [-2.167, 5.912, 13.497], [-0.088, 2.592, 13.503], [1.846, 4.575, 13.684], [-0.3, 7.552, 14.308], [4.05, 6.229, 14.46], [1.782, 9.385, 14.585], [-0.471, 4.75, 15.19], [-2.762, 7.961, 15.281], [1.607, 6.626, 15.614], [-0.614, 9.754, 15.653], [-2.869, 5.37, 16.19], [-0.684, 2.208, 16.191], [1.421, 4.053, 16.687], [-0.767, 7.104, 16.716], [3.535, 5.777, 17.315], [1.32, 8.938, 17.246], [-3.086, 7.588, 17.867], [-0.904, 4.496, 17.799], [-0.997, 9.339, 18.354], [1.207, 6.312, 18.313], [-3.306, 4.964, 18.856], [-1.123, 1.867, 18.862], [0.989, 3.679, 19.4], [-1.201, 6.722, 19.463], [3.112, 5.387, 20.012], [0.955, 8.548, 20.012], [-3.571, 7.209, 20.553], [-1.323, 4.154, 20.466], [-1.424, 8.937, 20.984], [0.756, 5.953, 20.975], [2.762, 7.66, 21.66], [0.716, 10.842, 21.522]]}}], "notes_on_the_results": {"notes": ["in all of its cells the two crystals have mixed, so the interface isn't abrupt: the barrier there is that of the mixed layer found, and not of the contact's own crystal and face, and the interface energy includes the heat of that reaction, as far as this thin cell and short search let it go", "the search could add or remove atoms at the chemical potentials given, as if from a reservoir, and the interface energy includes what that gained; had the two crystals been their only source, with pure elements left over, the same cells would give −0.34 J/m², or less if those elements reacted in turn"]}, "run_times": ["structure search with the learned potential PET-MAD, 2 runs (100 to 161 atoms): 383 to 1,045 s each on 16 vCPUs (AMD EPYC, Intel Xeon).", "r²SCAN relaxation in our DFT code, 2 runs (100 to 161 atoms): 113 to 188 s each on 16 vCPUs (AMD EPYC).", "r²SCAN single point in our DFT code (161 atoms): 347 s on 60 vCPUs (AMD EPYC).", "r²SCAN single point in our DFT code (100 atoms): 105 s on 16 vCPUs (AMD EPYC)."]}